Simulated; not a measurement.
{"title": "Infrared bands before and after a step. Ligand's substitution by a radical, on α-cristobalite SiO₂(101) with 4.9 single silanols per nm²: first HfCl₄ binds at O–H and loses Cl as HCl; and in this step the radical O replaces the grafted group's Cl, which leaves as a radical", "sort": "ligand's substitution by a radical", "process": "Steps of this sort occur in a plasma's half-cycle of atomic layer deposition. These molecules and this surface are one of many combinations that were calculated for comparison, and need not be a working process.", "equation": "O–HfCl₃* + O → O–HfOCl₂* + Cl", "notation": "A star marks what is bound to the surface. The atoms before a grafted atom count the surface's hydrogens that its ligands have taken, and it may be bonded to more.", "surface": "α-cristobalite SiO₂(101) with 4.9 single silanols per nm², carrying the product of O–H* + HfCl₄ → O–HfCl₃* + HCl. Its Hf atom is bonded to one O and one OH of the face's own", "molecules": ["HfCl₄, hafnium tetrachloride", "O, oxygen atom"], "series": [{"series": "on several surfaces: first HfCl₄ binds at X–H and loses Cl as HCl; and in this step the radical O replaces the grafted group's Cl, which leaves as a radical", "what_changes": "the surface", "here": "α-cristobalite SiO₂(101) with 4.9 single silanols per nm²"}, {"series": "on α-cristobalite SiO₂(101) with 4.9 single silanols per nm²: first MCl₄ binds at O–H and loses Cl as HCl; and in this step the radical O replaces the grafted group's Cl, which leaves as a radical", "what_changes": "the central atom M", "here": "Hf"}, {"series": "on α-cristobalite SiO₂(101) with 4.9 single silanols per nm²: first HfL₄ binds at O–H and loses L as HL; and in this step the radical O replaces the grafted group's L, which leaves as a radical", "what_changes": "the ligand L", "here": "Cl"}, {"series": "on α-cristobalite SiO₂(101) with 4.9 single silanols per nm²: first HfCl₄ binds at O–H and loses Cl as HCl; and in this step the radical R replaces the grafted group's Cl, which leaves as a radical", "what_changes": "the radical R", "here": "O"}], "method": {"structures": "The slab was cut from the bulk crystal, with two sheets of tetrahedra. Its lowest layers are held at the bulk's places, and their cut bonds are capped with H. Its top was annealed with the learned potential PET-MAD-S 1.6, and r²SCAN+rVV10 then chose among several forms. The cell has r²SCAN+rVV10's own lattice constants. A learned potential (or in a few steps a rule) proposed the step's product, and r²SCAN+rVV10 in our DFT code relaxed it and the surface before the step. Lower forms may exist. The periodic cell is 12.86 by 12.86 Å at 99°, with about 10 Å of vacuum along z. For this record each method relaxed all but the 40 held atoms again, in that same cell, by our quasi-Newton optimiser on VASP's forces, to 0.015 eV/Å unless a doubt says otherwise.", "dft": "Plane-wave PAW DFT in VASP 6.6.1, with a cutoff of 520 eV, the Γ point alone, Gaussian smearing of 0.01 eV, a dipole correction, and no spin unless a note says so. A value is r²SCAN+rVV10's unless it names another method.", "vibrations": "Each method's force constants are from central differences of its forces, at ±0.03 Å, or ±0.015 Å for an H on C, N, O, F or another H. Only the atoms whose positions are listed move: the added and the reacting groups, some other groups whose bond to H the step stretches, shortens or turns, and some of the atoms that hold them. The others are held in place, and atoms that a translation of the slab relates share their constants.", "bands": "A band gathers nearby modes with one assignment, and gives their summed intensity and their mean wavenumber, weighted by the intensities of r²SCAN+rVV10's modes. Another method's modes, and those with every moving H replaced by D, are matched by overlap, and left out where that is poor. Modes under 300 cm⁻¹ aren't given, nor the slab's own, nor most that are dark because like groups move out of phase. A band's coupling is the kinetic energy that the held neighbours would have as free masses, as a share of its own. It's stated from 4%, where the band is less sure, and the band is left out from 8%, or from 30% for a ligand's own motion. Some that are given still lie among the slab's own phonons, and would mix with them.", "assignments": "Our code makes the assignments, by each bond's share of the potential energy and the bends' kinetic energies. Shares are rough for bends, and for bonds in a ring or a bridge, so a name with a share under half is unsure too. “On” lists a group's bonded neighbours, and a dash says nothing of a bond's order. Symmetric and antisymmetric compare a bridge's bonds to like atoms, and otherwise the like bonds of the atom that is named first. A skeletal bend changes the directions of the named atom's bonds to heavy atoms. Its share is scaled down above 1100 cm⁻¹, where such motion is mostly recoil. A group is called hydrogen-bonded if its H points towards a C, N, O or F within 2.2 Å, and weakly so within 2.6 Å. Those limits are 2.3 and 2.9 Å for a heavier chalcogen or halogen, and 1.8 and 2.05 Å for a hydride. A force constant is the Cartesian one between the bond's two atoms, along the bond, and not a valence one.", "intensities": "An intensity is the usual double-harmonic one, per mole of cells, for only the named directions of the field. The normal one is from the slope of the whole cell's dipole, so it includes the slab's screening, and is that for a field in the vacuum. That slope is found from the forces in fields of ±0.1 V/Å in PBEsol, and otherwise from the displacements. The in-plane one sums both directions, from PBEsol's Born charges by perturbation theory, with no dipole correction. These are rough on so few k-points, and what their sum misses zero by is taken off the slab's own heavy atoms. No in-plane one is given for a structure with spin, a gap under 0.5 eV or Born charges that failed our checks, where a band that looks weak may be strong for a field along the surface.", "anharmonicity": "“With anharmonicity” is an estimate for stretches of H, which takes each bond as a Morse oscillator whose exponent is from DFT's forces at ±0.06 Å, with one exponent for all of a carbon's H. It's rough for hydrogen-bonded groups."}, "known_errors": ["Against 27 measured bands of groups on oxides and nitrides, mostly as powders or films, r²SCAN+rVV10's wavenumbers (with anharmonicity for stretches of H, and otherwise harmonic) are a median 1.5% off, or 27 cm⁻¹, with 11 too high. 25 are within 6%, and the worst is 9% off. Of 24 differences of 20 cm⁻¹ or more between like bands, 19 have the right sign, and their median error is 60%. 2 more measured bands couldn't be matched with a calculated one. 1 hadn't finished, and couldn't turn the verdict. That missed our marks, which were a median of 2.5%, nine in ten within 6%, four signs in five, and differences to 50%.", "Intensities weren't checked on surfaces. In 21 measured bands of 8 small gases, r²SCAN+rVV10's are a median 18% off, and lie between 0.7 and 1.6 times the measured ones, which are themselves unsure by 10 to 20%.", "The former's intensities of over 10 km/mol changed by a median of under 1% (at most 87%).", "The former's intensities of over 10 km/mol changed by a median 3% (at most 25%).", "Wavenumbers are unscaled, and are for this one structure at rest, with its periodic images moving in phase. Overtones, Fermi resonances, line widths, temperature, other conformers and sites, and coupling to groups that are held are all left out."], "before_the_step": {"moving_atoms": "HfSi₅H₄O₅Cl₃", "modes_given": "13 of 54", "bands": [{"assignment": "O–H stretch of weakly hydrogen-bonded OH on Si", "at": "O97 O106", "modes": 2, "harmonic_per_cm": {"r²SCAN+rVV10": 3781, "rev-vdW-DF2": 3644, "PBEsol": 3598}, "range_per_cm": [3776, 3783], "with_anharmonicity_per_cm": 3589, "harmonic_with_D_per_cm": 2754, "bond_Å": {"r²SCAN+rVV10": 0.963, "rev-vdW-DF2": 0.974, "PBEsol": 0.978}, "force_constant_eV_per_Å2": 49.1, "hydrogen_bond": "2.54 Å from H to Cl or O"}, {"assignment": "O–H stretch of weakly hydrogen-bonded OH on Si", "at": "O99", "modes": 1, "harmonic_per_cm": {"r²SCAN+rVV10": 3706, "rev-vdW-DF2": 3555, "PBEsol": 3496}, "with_anharmonicity_per_cm": 3509, "harmonic_with_D_per_cm": 2699, "bond_Å": {"r²SCAN+rVV10": 0.968, "rev-vdW-DF2": 0.98, "PBEsol": 0.984}, "force_constant_eV_per_Å2": 47.3, "hydrogen_bond": "2.35 Å from H to O"}, {"assignment": "O–H stretch of hydrogen-bonded OH on Hf and Si", "at": "O104", "modes": 1, "harmonic_per_cm": {"r²SCAN+rVV10": 3537, "rev-vdW-DF2": 3392, "PBEsol": 3267}, "with_anharmonicity_per_cm": 3326, "harmonic_with_D_per_cm": 2576, "normal_intensity_km_per_mol": {"r²SCAN+rVV10": 0.2, "rev-vdW-DF2": 0.7, "PBEsol": 2.2}, "bond_Å": {"r²SCAN+rVV10": 0.978, "rev-vdW-DF2": 0.99, "PBEsol": 0.998}, "force_constant_eV_per_Å2": 42.9, "hydrogen_bond": "2.15 Å from H to O"}, {"assignment": "bend of OH on Hf and Si", "at": "O104", "modes": 1, "harmonic_per_cm": {"r²SCAN+rVV10": 1136, "rev-vdW-DF2": 1124, "PBEsol": 1152}, "harmonic_with_D_per_cm": 870}, {"assignment": "Si–O stretch of O on Hf and Si", "at": "O98", "share_percent": 54, "mixed_with": "Hf–O stretch of O on Hf and Si (27%)", "modes": 1, "harmonic_per_cm": {"r²SCAN+rVV10": 1030, "rev-vdW-DF2": 998, "PBEsol": 1009}, "harmonic_with_D_per_cm": 1032, "normal_intensity_km_per_mol": {"r²SCAN+rVV10": 360, "rev-vdW-DF2": 360, "PBEsol": 360}, "bond_Å": {"r²SCAN+rVV10": 1.62, "rev-vdW-DF2": 1.631, "PBEsol": 1.629}, "force_constant_eV_per_Å2": 23.5}, {"assignment": "Si–O stretch of OH on Si", "at": "O106", "share_percent": 74, "mixed_with": "motion of the slab's own bonds (19%)", "modes": 1, "harmonic_per_cm": {"r²SCAN+rVV10": 990, "rev-vdW-DF2": 966, "PBEsol": 974}, "harmonic_with_D_per_cm": 965, "bond_Å": {"r²SCAN+rVV10": 1.612, "rev-vdW-DF2": 1.625, "PBEsol": 1.62}, "force_constant_eV_per_Å2": 29.4}, {"assignment": "bend of OH on Si", "at": "O99", "share_percent": 47, "mixed_with": "Si–O stretch of OH on Si (32%); motion of the slab's own bonds (20%)", "modes": 1, "harmonic_per_cm": {"r²SCAN+rVV10": 972, "rev-vdW-DF2": 957, "PBEsol": 982}, "normal_intensity_km_per_mol": {"r²SCAN+rVV10": 3.9, "rev-vdW-DF2": 10, "PBEsol": 2.1}}, {"assignment": "Si–O stretch of OH on Si", "at": "O97 O99", "share_percent": 65, "mixed_with": "motion of the slab's own bonds (19%)", "modes": 2, "harmonic_per_cm": {"r²SCAN+rVV10": 917, "rev-vdW-DF2": 892, "PBEsol": 903}, "range_per_cm": [913, 930], "harmonic_with_D_per_cm": 918, "bond_Å": {"r²SCAN+rVV10": 1.631, "rev-vdW-DF2": 1.645, "PBEsol": 1.641}, "force_constant_eV_per_Å2": 25.9}, {"assignment": "bend of OH on Si", "at": "O97 O106", "share_percent": 63, "mixed_with": "motion of the slab's own bonds (17%); Si–O stretch of OH on Si (17%)", "coupling_percent": 5, "modes": 2, "harmonic_per_cm": {"r²SCAN+rVV10": 861, "rev-vdW-DF2": 844, "PBEsol": 843}, "range_per_cm": [858, 870], "by_field_per_cm": {"normal": 869, "in_plane": 859}, "normal_intensity_km_per_mol": {"r²SCAN+rVV10": 71, "rev-vdW-DF2": 61, "PBEsol": 72}}, {"assignment": "Si–O stretch of OH on Hf and Si", "at": "O104", "coupling_percent": 5, "modes": 1, "harmonic_per_cm": {"r²SCAN+rVV10": 829, "rev-vdW-DF2": 799, "PBEsol": 807}, "harmonic_with_D_per_cm": 809, "bond_Å": {"r²SCAN+rVV10": 1.675, "rev-vdW-DF2": 1.688, "PBEsol": 1.685}, "force_constant_eV_per_Å2": 18.7}], "strongest_left_out_for_their_coupling": ["antisymmetric Hf–Cl stretch of Cl on Hf", "Hf–Cl stretch of Cl on Hf", "torsion of OH on Si", "bend of OH on Hf and Si", "skeletal bend at Hf on three Cl and two O"], "agreement": "rev-vdW-DF2's wavenumbers lie a mean 2.8% below r²SCAN+rVV10's, and it agrees on the order of 18 of 18 pairs of bands 20 to 200 cm⁻¹ apart. PBEsol's wavenumbers lie a mean 2.6% below r²SCAN+rVV10's, and it agrees on the order of 18 of 18 pairs of bands 20 to 200 cm⁻¹ apart."}, "after_the_step": {"moving_atoms": "HfSi₅H₄O₆Cl₂", "modes_given": "15 of 54", "bands": [{"assignment": "O–H stretch of weakly hydrogen-bonded OH on Si", "at": "O99 O106", "modes": 2, "harmonic_per_cm": {"r²SCAN+rVV10": 3764, "rev-vdW-DF2": 3621, "PBEsol": 3614}, "range_per_cm": [3756, 3779], "with_anharmonicity_per_cm": 3573, "harmonic_with_D_per_cm": 2741, "bond_Å": {"r²SCAN+rVV10": 0.965, "rev-vdW-DF2": 0.976, "PBEsol": 0.977}, "force_constant_eV_per_Å2": 48.7, "hydrogen_bond": "2.52 Å from H to O"}, {"assignment": "O–H stretch of OH on Hf and Si", "at": "O104", "modes": 1, "harmonic_per_cm": {"r²SCAN+rVV10": 3701, "rev-vdW-DF2": 3570, "PBEsol": 3560}, "with_anharmonicity_per_cm": 3512, "harmonic_with_D_per_cm": 2694, "bond_Å": {"r²SCAN+rVV10": 0.969, "rev-vdW-DF2": 0.98, "PBEsol": 0.982}, "force_constant_eV_per_Å2": 46.6}, {"assignment": "O–H stretch of hydrogen-bonded OH on Si", "at": "O97", "modes": 1, "harmonic_per_cm": {"r²SCAN+rVV10": 3373, "rev-vdW-DF2": 3105, "PBEsol": 2879}, "with_anharmonicity_per_cm": 3102, "harmonic_with_D_per_cm": 2465, "bond_Å": {"r²SCAN+rVV10": 0.981, "rev-vdW-DF2": 0.999, "PBEsol": 1.013}, "force_constant_eV_per_Å2": 40.1, "hydrogen_bond": "1.72 Å from H to O"}, {"assignment": "bend of OH on Hf and Si", "at": "O104", "share_percent": 78, "modes": 1, "harmonic_per_cm": {"r²SCAN+rVV10": 1055, "rev-vdW-DF2": 1026, "PBEsol": 1010}}, {"assignment": "Si–O stretch of O on Hf and Si", "at": "O98", "share_percent": 47, "mixed_with": "Hf–O stretch of O on Hf and Si (21%)", "modes": 1, "harmonic_per_cm": {"r²SCAN+rVV10": 1015, "rev-vdW-DF2": 980, "PBEsol": 981}, "harmonic_with_D_per_cm": 1020, "bond_Å": {"r²SCAN+rVV10": 1.622, "rev-vdW-DF2": 1.634, "PBEsol": 1.631}, "force_constant_eV_per_Å2": 23.9}, {"assignment": "Si–O stretch of OH on Si", "at": "O97 O99 O106", "share_percent": 67, "mixed_with": "motion of the slab's own bonds (20%)", "modes": 3, "harmonic_per_cm": {"r²SCAN+rVV10": 984, "rev-vdW-DF2": 958, "PBEsol": 973}, "range_per_cm": [978, 999], "harmonic_with_D_per_cm": 955, "bond_Å": {"r²SCAN+rVV10": 1.613, "rev-vdW-DF2": 1.626, "PBEsol": 1.621}, "force_constant_eV_per_Å2": 29.0}, {"assignment": "bend of OH on Si", "at": "O97 O99 O106", "share_percent": 62, "mixed_with": "Si–O stretch of OH on Si (24%)", "modes": 3, "harmonic_per_cm": {"r²SCAN+rVV10": 911, "rev-vdW-DF2": 895, "PBEsol": 908}, "range_per_cm": [871, 920]}, {"assignment": "Si–O stretch of OH on Hf and Si", "at": "O104", "modes": 1, "harmonic_per_cm": {"r²SCAN+rVV10": 804, "rev-vdW-DF2": 775, "PBEsol": 776}, "bond_Å": {"r²SCAN+rVV10": 1.684, "rev-vdW-DF2": 1.699, "PBEsol": 1.696}, "force_constant_eV_per_Å2": 17.4}, {"assignment": "Hf–O stretch of O on Hf", "at": "O116", "modes": 1, "harmonic_per_cm": {"r²SCAN+rVV10": 585, "rev-vdW-DF2": 603, "PBEsol": 616}, "harmonic_with_D_per_cm": 587, "bond_Å": {"r²SCAN+rVV10": 1.977, "rev-vdW-DF2": 1.953, "PBEsol": 1.945}, "force_constant_eV_per_Å2": 17.4}, {"assignment": "Hf–Cl stretch of Cl on Hf", "at": "Cl113", "share_percent": 71, "mixed_with": "torsion of OH on Si (16%)", "coupling_percent": 15, "modes": 1, "harmonic_per_cm": {"r²SCAN+rVV10": 364, "rev-vdW-DF2": 332, "PBEsol": 337}, "harmonic_with_D_per_cm": 366, "bond_Å": {"r²SCAN+rVV10": 2.339, "rev-vdW-DF2": 2.378, "PBEsol": 2.371}, "force_constant_eV_per_Å2": 13.1}], "strongest_left_out_for_their_coupling": ["torsion of OH on Si", "skeletal bend at Hf on two Cl and three O", "bend of OH on Hf and Si", "Hf–O stretch of OH on Hf and Si"], "agreement": "rev-vdW-DF2's wavenumbers lie a mean 3.5% below r²SCAN+rVV10's, and it agrees on the order of 9 of 9 pairs of bands 20 to 200 cm⁻¹ apart. PBEsol's wavenumbers lie a mean 3.7% below r²SCAN+rVV10's, and it agrees on the order of 9 of 9 pairs of bands 20 to 200 cm⁻¹ apart."}, "difference_spectrum": {"about": "r²SCAN+rVV10's harmonic spectrum of the moving groups alone, after the step less before, for a field along the normal, with Gaussian lines 20 cm⁻¹ wide at half height. A band that only shifts makes a loss beside a gain, though one of the two can be too low or too weak to be listed. Gases aren't included. Nor are any groups that were held, whose intensities can change by as much or more, as an adsorbate screens or turns them.", "peaks": [{"per_cm": 3777, "mostly": "O–H stretch of weakly hydrogen-bonded OH on Si"}, {"per_cm": 3753, "mostly": "O–H stretch of weakly hydrogen-bonded OH on Si"}, {"per_cm": 3708, "mostly": "O–H stretch of weakly hydrogen-bonded OH on Si"}, {"per_cm": 3373, "mostly": "O–H stretch of hydrogen-bonded OH on Si"}, {"per_cm": 1136, "mostly": "bend of OH on Hf and Si"}], "held_groups": "By PBEsol's forces in fields of ±0.1 V/Å, and with each bond as a local mode, the held bonds' stretches' summed normal intensity goes from 153 to 175 km/mol for 3 O–H."}, "notes": ["The runs after the step had spin. They started from the moments of our DFT code's search for the lowest electronic state, and r²SCAN+rVV10's held the total moment at 1 μB. No other state was tried in VASP.", "Each run's warm-up is at the atoms' fixed density, where VASP warns that the stress and forces aren't correct. Those forces aren't used."], "run_times": ["r²SCAN+rVV10 relaxation in VASP, after a rough warm-up in PBEsol, 2 runs (115 atoms): 1,047 to 1,911 s each on 32 vCPUs (AMD EPYC).", "r²SCAN+rVV10 force constants and dipole derivatives by finite differences in VASP, after a rough warm-up in PBEsol, 18 runs (115 atoms): 1,103 to 12,100 s each on 32 vCPUs (AMD EPYC, Intel Xeon).", "rev-vdW-DF2 relaxation in VASP, after a rough warm-up in PBEsol, 2 runs (115 atoms): 2,046 to 3,492 s each on 16 vCPUs (AMD EPYC, Intel Xeon).", "rev-vdW-DF2 force constants and dipole derivatives by finite differences in VASP, after a rough warm-up in PBEsol, 17 runs (115 atoms): 1,201 to 11,481 s each on 16 vCPUs (AMD EPYC, Intel Xeon).", "PBEsol relaxation in VASP, after a rough warm-up in PBEsol, 2 runs (115 atoms): 1,551 to 2,398 s each on 16 vCPUs (AMD EPYC).", "PBEsol force constants and dipole derivatives by finite differences in VASP, after a rough warm-up in PBEsol, 17 runs (115 atoms): 564 to 8,826 s each on 16 vCPUs (AMD EPYC, Intel Xeon).", "PBEsol Born charges by perturbation theory in VASP, after a rough warm-up in PBEsol (115 atoms): 13,859 s on 16 vCPUs (AMD EPYC).", "PBEsol forces in two fields along the normal in VASP, after a rough warm-up in PBEsol, 2 runs (115 atoms): 295 to 1,472 s each on 16 vCPUs (AMD EPYC)."]}